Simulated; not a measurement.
{"material": "amorphous SiO₂/largely crystalline HfO₂ with an oxide layer of C, at 3.6×10¹⁴ cations/cm²", "family": "thinner and thicker dipole layers between amorphous silica and largely crystalline hafnia", "design": {"dopant": "C", "codopant": null, "share": 50, "cations": 4}, "added_cations_1e14_per_cm2": {"C": 3.63}, "method": "Learned potentials made this structure. NEP89 quenched the two films, and PET-MAD relaxed them, and then, with every mass set to 25 u, melted the middle of the stack at 5000 K, held it at 3200 K for 4.5 ps, cooled it to 1400 K in 9 ps and then to 100 K, and relaxed it. r²SCAN at 500 eV (PAW, Γ point, dipole correction) then relaxed it for up to 12 steps, towards 0.12 eV/Å. Atoms tagged 0 stayed where the potentials put them, and those tagged 2 moved as one body. The undoped stacks' and crystalline oxides' values were calculated beforehand in the DFT code, with the same PAW files. A threshold shift is the vacuum step of a blank, which is the same stack with a layer of HfO₂, less this stack's. In trials with C alone, at eight cations a cell, no chain of bonds joined the silica to the hafnia in 12 of 16 cells. The shift of such a cell is that of two separate faces with the oxide between them, and not of a bonded gate stack. About half of the carbon was free CO₂. The blank's layer has as many cations as this one. What HSE06 adds to the blank is taken from a blank with eight. No cell was tested for whether bonds still join the silica to the hafnia.", "check_against_measurements": "At this dose the method failed its check. With La, Al and Y, mean shifts from the blank were 0.165 V off, where predicting no shift gives 0.166, though the three came out in the measured order. From the stack with no layer, which wasn't the check's zero, they were 0.05 V off. The measured values were interpolated or scaled from other doses, and the other elements and quantities are unchecked at this one. No measured shift was compared for C.", "limits": "There is no silicon channel, gate metal or fixed charge, and the layer was put at the interface by hand. The potentials have no explicit long-range electrostatics. PET-MAD's energies favour large dipoles more than r²SCAN's do, so it probably exaggerates differences between layers. The slab's free faces can set its gap. The melt's height is fixed by an assumed volume for each oxide, which the added thickness mostly repeats.", "note": "This is one small glass. Its step scatters from glass to glass by 0.6 to 1.2 V, depending on the layer, so only the mean of many is a prediction. A state's shares are as the DFT code divides it among the atoms, and another division would give other shares.", "zero_of_the_shifts": "The blank only adds HfO₂ to HfO₂, which should shift nothing, yet its vacuum step lies 0.21 ± 0.05 V from that of the stack with no layer, for an unknown cause. So the zero of these shifts is unsure by about that much, and those from the blank were mostly more negative than the measured ones.", "r2SCAN": {"vacuum_step_hafnia_less_silica_eV": -0.282, "slab_gap_eV": 4.246, "highest_filled_state_shares": {"O": 0.94, "Si": 0.0, "Hf": 0.06, "C": 0.0}, "lowest_empty_state_shares": {"O": 0.67, "Si": 0.24, "Hf": 0.07, "C": 0.02}, "threshold_shift_V": -0.801, "largest_force_left_eV_per_angstrom": 0.733, "dopants": {"C": {"effective_coordination_number": 2.38, "oxygen_bond_angstrom": 1.219, "share_of_its_oxygens_on_Si": 0.3, "share_of_its_oxygens_on_Hf": 0.4}}, "Si_O_Si_bridges": 44, "oxygens_on_one_Si": 8, "O_O_bonds": 0}, "structure_from_the_learned_potentials": {"cell_angstrom": [10.5, 10.5, 29.0], "elements": "O O Si Si Si Si O Si O O O Si O O O O O O O O Si Si Si Si O O O O O O O Si O O O O O O Si O Si O O O Si Si Si Si O O Si Si Si O O O Si O O O O O O Si Si Si O O O O O O Hf O O O Hf O Hf O O Hf Hf O Hf O O O O Hf O Hf Hf O O O O O O O O O O O O O O O O Hf O O Hf Hf O Hf O O O O Hf Hf Hf O Hf Hf Hf Hf O O O O O O Hf O O O O Hf Hf O O Hf O O O O O C C O C O O C", "tags": "010000111110011101010010010000100010011011011011111011111011000100110000112111222221222122211122112221212111111212222112121212211211222112112121111111111111", "positions_angstrom": [[1.488, 1.186, 7.299], [3.687, 1.438, 10.285], [5.208, 3.607, 6.643], [2.001, 6.512, 8.864], [0.108, 1.765, 7.993], [2.524, 10.424, 7.073], [0.269, 3.745, 11.483], [8.016, 1.174, 12.54], [3.524, 3.274, 12.081], [3.968, 0.867, 12.873], [6.948, 2.389, 12.388], [10.142, 4.735, 8.293], [2.964, 9.984, 8.592], [9.49, 8.723, 10.998], [4.696, 9.543, 10.445], [2.701, 2.951, 16.242], [0.076, 7.246, 5.499], [5.763, 7.246, 15.745], [6.92, 10.474, 6.511], [5.514, 9.755, 12.952], [5.449, 0.636, 6.845], [6.545, 5.991, 6.784], [4.145, 4.737, 11.886], [3.738, 6.014, 6.508], [5.057, 3.62, 8.259], [6.669, 3.89, 10.287], [7.717, 6.801, 6.028], [5.443, 2.107, 6.166], [2.614, 6.814, 5.675], [1.752, 9.341, 6.141], [2.34, 7.166, 10.264], [5.653, 4.68, 9.322], [9.348, 0.839, 7.484], [1.266, 7.563, 7.868], [6.836, 8.279, 11.032], [9.539, 5.99, 7.473], [3.376, 6.123, 8.093], [1.419, 8.03, 12.416], [9.618, 4.86, 11.213], [9.103, 8.836, 6.614], [5.396, 8.764, 11.628], [0.14, 1.758, 9.642], [10.342, 3.314, 7.513], [9.536, 1.602, 12.17], [6.884, 3.913, 11.887], [9.23, 7.217, 6.428], [3.171, 1.76, 11.774], [3.875, 1.913, 16.563], [4.465, 5.165, 10.339], [9.221, 4.661, 9.646], [0.238, 2.136, 11.238], [4.172, 0.146, 9.47], [2.713, 7.196, 11.828], [8.314, 4.62, 12.16], [10.146, 6.317, 11.666], [2.95, 5.701, 12.429], [10.298, 7.853, 12.152], [7.96, 9.428, 8.708], [1.59, 1.489, 11.845], [7.704, 0.125, 11.302], [6.523, 4.466, 6.217], [3.907, 4.44, 6.08], [3.986, 0.092, 6.325], [8.032, 9.285, 10.415], [1.427, 7.761, 6.251], [8.323, 10.082, 7.282], [5.632, 4.7, 12.59], [4.23, 7.745, 12.077], [5.176, 6.732, 6.318], [1.083, 5.178, 8.904], [6.45, 5.825, 8.435], [5.37, 0.556, 8.465], [2.396, 9.392, 18.195], [2.354, 8.047, 19.737], [7.617, 4.157, 21.678], [0.638, 5.435, 17.79], [7.61, 1.378, 19.317], [2.292, 5.503, 19.739], [7.618, 7.938, 23.057], [0.622, 6.691, 21.476], [4.118, 4.162, 21.688], [5.868, 5.273, 21.962], [4.116, 7.94, 23.063], [9.348, 0.276, 19.821], [5.868, 0.029, 21.97], [0.618, 4.162, 21.688], [9.367, 1.392, 23.45], [4.56, 2.748, 17.813], [2.366, 1.396, 23.457], [4.117, 2.692, 23.081], [5.868, 1.394, 23.448], [0.712, 6.846, 19.297], [7.534, 6.855, 19.403], [8.003, 0.178, 17.448], [2.368, 9.089, 23.494], [2.367, 3.841, 23.501], [7.624, 5.354, 17.936], [10.425, 9.583, 15.199], [9.364, 3.837, 23.499], [0.62, 9.416, 21.678], [4.11, 1.443, 21.495], [9.139, 2.781, 19.482], [2.366, 6.646, 23.441], [3.796, 8.159, 17.663], [7.616, 1.439, 21.492], [9.569, 8.152, 13.62], [7.889, 0.841, 14.144], [5.956, 7.894, 19.173], [9.123, 8.004, 18.878], [5.935, 4.19, 18.313], [6.063, 2.799, 19.711], [4.106, 6.692, 21.477], [7.048, 1.157, 15.952], [0.619, 7.939, 23.062], [5.87, 9.085, 23.489], [2.368, 0.035, 21.975], [7.618, 9.412, 21.671], [4.166, 5.26, 17.939], [3.54, 0.591, 17.498], [4.116, 9.416, 21.678], [9.663, 9.358, 17.488], [0.617, 2.692, 23.082], [4.197, 1.492, 19.435], [9.369, 6.642, 23.43], [9.426, 4.277, 18.195], [9.368, 5.272, 21.962], [2.367, 5.279, 21.966], [4.14, 6.941, 19.209], [5.876, 5.474, 19.88], [5.871, 3.838, 23.5], [7.332, 2.676, 17.293], [9.479, 5.531, 19.814], [5.866, 6.645, 23.428], [0.619, 1.444, 21.495], [7.617, 2.69, 23.078], [2.441, 2.737, 19.438], [0.636, 0.193, 17.863], [9.366, 9.082, 23.487], [2.446, 0.242, 19.837], [0.552, 1.583, 19.327], [9.369, 0.029, 21.971], [5.847, 0.295, 19.777], [7.616, 6.685, 21.474], [2.305, 4.119, 18.009], [9.445, 4.36, 15.78], [0.718, 5.268, 14.599], [3.759, 9.728, 14.378], [0.844, 8.166, 17.671], [6.124, 9.521, 15.946], [9.659, 8.655, 14.875], [10.347, 4.82, 15.192], [0.491, 2.985, 17.857], [5.921, 8.376, 15.857], [5.149, 1.594, 15.602], [8.882, 8.155, 15.765], [4.335, 10.24, 13.469]]}, "structure_after_r2SCAN": {"cell_angstrom": [10.5, 10.5, 29.0], "elements": "O O Si Si Si Si O Si O O O Si O O O O O O O O Si Si Si Si O O O O O O O Si O O O O O O Si O Si O O O Si Si Si Si O O Si Si Si O O O Si O O O O O O Si Si Si O O O O O O Hf O O O Hf O Hf O O Hf Hf O Hf O O O O Hf O Hf Hf O O O O O O O O O O O O O O O O Hf O O Hf Hf O Hf O O O O Hf Hf Hf O Hf Hf Hf Hf O O O O O O Hf O O O O Hf Hf O O Hf O O O O O C C O C O O C", "tags": "010000111110011101010010010000100010011011011011111011111011000100110000112111222221222122211122112221212111111212222112121212211211222112112121111111111111", "positions_angstrom": [[1.488, 1.186, 7.299], [3.691, 1.44, 10.27], [5.208, 3.607, 6.643], [2.001, 6.512, 8.864], [0.108, 1.765, 7.993], [2.524, 10.424, 7.073], [0.328, 3.742, 11.424], [8.072, 1.106, 12.326], [3.57, 3.258, 12.089], [4.063, 0.839, 12.801], [7.032, 2.35, 12.392], [10.142, 4.735, 8.293], [2.964, 9.984, 8.592], [9.491, 8.728, 10.974], [4.698, 9.51, 10.406], [3.056, 2.28, 15.639], [0.076, 7.246, 5.499], [6.051, 6.607, 15.055], [6.92, 10.474, 6.511], [5.528, 9.675, 12.884], [5.449, 0.636, 6.845], [6.545, 5.991, 6.784], [4.186, 4.721, 11.9], [3.738, 6.014, 6.508], [5.057, 3.62, 8.259], [6.667, 3.872, 10.285], [7.717, 6.801, 6.028], [5.443, 2.107, 6.166], [2.614, 6.814, 5.675], [1.752, 9.341, 6.141], [2.354, 7.152, 10.257], [5.653, 4.68, 9.322], [9.348, 0.839, 7.484], [1.266, 7.563, 7.868], [6.861, 8.239, 10.988], [9.539, 5.99, 7.473], [3.376, 6.123, 8.093], [1.396, 7.961, 12.388], [9.638, 4.81, 11.143], [9.103, 8.836, 6.614], [5.409, 8.7, 11.56], [0.236, 1.74, 9.608], [10.342, 3.314, 7.513], [9.559, 1.597, 11.985], [6.925, 3.878, 11.884], [9.23, 7.217, 6.428], [3.21, 1.753, 11.774], [4.195, 1.238, 16.021], [4.478, 5.159, 10.346], [9.193, 4.57, 9.599], [0.321, 2.136, 11.184], [4.172, 0.146, 9.47], [2.718, 7.154, 11.825], [8.362, 4.597, 12.124], [10.194, 6.29, 11.397], [2.975, 5.67, 12.431], [10.292, 7.758, 12.051], [7.96, 9.428, 8.708], [1.632, 1.483, 11.856], [7.669, 0.162, 11.062], [6.523, 4.466, 6.217], [3.907, 4.44, 6.08], [3.986, 0.092, 6.325], [8.039, 9.251, 10.364], [1.427, 7.761, 6.251], [8.323, 10.082, 7.282], [5.677, 4.668, 12.588], [4.254, 7.676, 12.006], [5.176, 6.732, 6.318], [1.083, 5.178, 8.904], [6.45, 5.825, 8.435], [5.37, 0.556, 8.465], [2.785, 8.659, 17.609], [2.779, 7.277, 19.13], [8.04, 3.345, 21.088], [1.026, 4.742, 17.188], [7.972, 0.668, 18.789], [2.71, 4.732, 19.143], [8.041, 7.126, 22.467], [1.046, 5.879, 20.886], [4.541, 3.35, 21.098], [6.291, 4.461, 21.371], [4.539, 7.129, 22.473], [9.769, -0.561, 19.188], [6.291, -0.783, 21.38], [1.041, 3.35, 21.097], [9.79, 0.58, 22.86], [4.867, 2.074, 17.28], [2.79, 0.585, 22.867], [4.54, 1.881, 22.491], [6.291, 0.582, 22.858], [1.091, 6.117, 18.724], [7.948, 6.079, 18.83], [8.263, -0.538, 17.044], [2.791, 8.277, 22.904], [2.791, 3.029, 22.91], [8.025, 4.615, 17.357], [10.284, 9.157, 15.06], [9.787, 3.025, 22.909], [1.044, 8.604, 21.088], [4.533, 0.632, 20.904], [9.576, 1.988, 18.886], [2.789, 5.834, 22.851], [4.209, 7.445, 17.055], [8.039, 0.627, 20.902], [9.471, 7.762, 13.469], [8.125, 0.416, 13.767], [6.387, 7.135, 18.561], [9.605, 7.214, 18.577], [6.316, 3.475, 17.72], [6.44, 2.055, 19.125], [4.529, 5.88, 20.887], [7.336, 0.458, 15.556], [1.043, 7.127, 22.472], [6.293, 8.273, 22.899], [2.791, -0.777, 21.385], [8.041, 8.6, 21.081], [4.582, 4.578, 17.31], [3.914, -0.106, 16.933], [4.539, 8.604, 21.088], [9.992, 8.782, 17.328], [1.041, 1.88, 22.492], [4.596, 0.738, 18.865], [9.792, 5.83, 22.839], [9.827, 3.527, 17.614], [9.791, 4.461, 21.371], [2.79, 4.467, 21.376], [4.557, 6.209, 18.607], [6.279, 4.715, 19.294], [6.294, 3.027, 22.91], [7.706, 1.997, 16.77], [9.897, 4.707, 19.235], [6.289, 5.833, 22.838], [1.042, 0.632, 20.905], [8.041, 1.878, 22.488], [2.829, 1.992, 18.873], [1.084, -0.46, 17.335], [9.79, 8.27, 22.897], [2.897, -0.535, 19.266], [0.998, 0.903, 18.765], [9.792, -0.783, 21.38], [6.238, -0.462, 19.199], [8.039, 5.873, 20.884], [2.704, 3.417, 17.448], [9.72, 3.792, 15.22], [0.747, 5.186, 14.136], [3.626, 9.592, 14.119], [1.16, 7.521, 17.169], [6.31, 8.85, 15.581], [9.631, 8.132, 14.759], [10.501, 4.503, 14.694], [0.916, 2.294, 17.283], [6.142, 7.71, 15.371], [5.496, 0.966, 15.093], [9.069, 7.434, 15.648], [4.33, 10.155, 13.335]]}, "run_times": ["melt and quench of 2 cells with the learned potential PET-MAD, 64 runs (156 atoms): 2,138 to 4,787 s each on 4 vCPUs (AMD EPYC, Intel Xeon).", "r²SCAN relaxation, 121 runs (156 atoms): 128 to 679 s each on 16 vCPUs (AMD EPYC, Intel Xeon).", "HSE06 single point, 3 runs (156 atoms): 426 to 552 s each on 16 vCPUs (AMD EPYC)."]}